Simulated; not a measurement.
{"formula": "KTlCeBr6", "space_group": "P4_2nm", "property": "relaxed structure and formation energy", "method": {"name": "r²SCAN+rVV10", "program": "our DFT code", "known_error": "On compounds with a large volume per atom in our tests, it missed measured formation enthalpies by 0.06 eV per atom and volumes by 1.7% on average. Its competing phases and elements may have used any of our builds. Put on one zero, their energies agreed within 0.13 meV per atom in nine of ten, but about one magnetic run in fifty ended in another state."}, "notes": ["A learned potential took the relaxation's first steps, and DFT finished it. No distortion of lower symmetry was looked for, except any that an order of spins or orbitals brings, so the crystal may be unstable against one.", "The values with spin–orbit coupling rest on a further run, with no atom moved. All the others leave it out. In our tests on six compounds, our DFT code and VASP differed by 0.01 eV per atom on average in the coupling's effect on the formation energy.", "The hull is built from a list of measured and predicted phases of these elements, in the same method. Most of those were relaxed by a learned potential and then loosely by DFT, which in a few left the potential's cell as it was.", "Without spin–orbit coupling, which lowers free atoms of Tl, Pb, Bi and Po, the cohesive energy is too high.", "A label such as Br1 counts that element's sites, in the structure's order.", "The formation energy is relative to bcc K, hcp Tl, fcc Ce and solid Br₂.", "Our list of phases has no other structure of this formula, so none was compared.", "r²SCAN leaves the 4f electron of trivalent Ce at the Fermi level, which can make an insulator a metal. A partly filled 4f shell has several states in r²SCAN, and a calculation can end in one that is up to 0.1 eV per atom above the lowest.", "Without spin–orbit coupling, the gap in r²SCAN+rVV10 of a halide of Tl or Pb is typically about 10% too narrow."], "caution": "Some of these results are doubtful; see the notes after them.", "values": {"formation_energy_eV_per_atom": -1.609, "energy_above_hull_meV_per_atom": 63, "cohesive_energy_eV_per_atom": 3.44, "band_gap_eV": 1.04, "gap_is_direct": true, "least_direct_gap_eV": 1.04, "density_g_per_cm3": 3.97, "volume_Å3_per_atom": 40.08, "magnetic_order": "none", "formation_energy_with_spin_orbit_eV_per_atom": -1.591, "band_gap_with_spin_orbit_eV": 0.95, "least_direct_gap_with_spin_orbit_eV": 0.95, "dimensions_of_bonding": 3, "is_polar": true, "nearest_neighbours_Å": {"Ce–Br": 2.79, "K–Br": 3.19, "Tl–Br": 3.19}, "neighbours": {"K": "6 Br (2 at 3.19, 2 at 3.25 and 2 at 3.26 Å) [KBr₆ octahedron, angles 72 to 99°]", "Tl": "6 Br (2 at 3.19, 2 at 3.23 and 2 at 3.27 Å) [TlBr₆ octahedron, angles 72 to 99°]", "Ce": "6 Br at 2.79 Å [CeBr₆ octahedron, angles 86 to 94°]", "Br1": "1 Ce at 2.79 Å, 1 K at 3.19 Å and 1 Tl at 3.23 Å", "Br2": "1 Ce at 2.79 Å, 1 Tl at 3.19 Å and 1 K at 3.25 Å", "Br3": "1 Ce at 2.79 Å, 1 K at 3.26 Å and 1 Tl at 3.27 Å"}, "lowest_mixture_of_other_formulas": [{"formula": "K2CeBr5", "space_group": "Pnma", "share_of_atoms": 0.444, "formation_energy_eV_per_atom": -2.126, "structure_is_from": "the Materials Project"}, {"formula": "TlBr3", "space_group": "C2/m", "share_of_atoms": 0.222, "formation_energy_eV_per_atom": -0.577, "structure_is_by_analogy": true}, {"formula": "Tl2CeBr5", "space_group": "Pnma", "share_of_atoms": 0.222, "formation_energy_eV_per_atom": -1.604, "structure_is_from": "Alexandria"}, {"formula": "CeBr3", "space_group": "P6_3/m", "share_of_atoms": 0.111, "formation_energy_eV_per_atom": -2.185, "structure_is_from": "the Materials Project"}], "energy_above_that_mixture_meV_per_atom": 63}, "structure": {"cell": {"a": 7.196, "c": 13.934}, "sites": [["K", "2a", 0, 0, 0], ["Tl", "2a", 0, 0, 0.3323], ["Ce", "2a", 0, 0, 0.6656], ["Br", "4c", 0.1873, 0.1873, 0.5195], ["Br", "4c", 0.1877, 0.1877, 0.8113], ["Br", "4c", 0.2262, 0.2262, 0.1654]], "relaxed_in": "r²SCAN+rVV10", "before_relaxation": {"source": "a calculated one from the Alexandria database", "space_group": "P4_2nm", "cell": {"a": 7.387, "c": 14.163}, "sites": [["K", "2a", 0, 0, 0], ["Tl", "2a", 0, 0, 0.3308], ["Ce", "2a", 0, 0, 0.6645], ["Br", "4c", 0.1834, 0.1834, 0.5191], ["Br", "4c", 0.1851, 0.1851, 0.808], ["Br", "4c", 0.2315, 0.2315, 0.1648]]}}, "notes_on_the_results": {"notes": ["Through its 6 Br, Tl shares an edge with 1 Ce, and corners with 4 Ce. Through its 6 Br, Ce shares an edge with 1 Tl, and corners with 4 Tl. That count leaves out K.", "No moments survive from a start with parallel spins.", "The band gap is direct, at R. The conduction bands are as low at M, to within 0.01 eV.", "Its Ce comes out tetravalent, with no moment, which is doubtful in a compound without N, O, F or Cl: in our tests Ce was trivalent in all 30 such compounds that had a gap and a measured structure, though most of their formulas ask for that. So the real crystal, if it exists, may have moments on Ce, and then a narrower gap or none, whatever the method's usual error."]}, "run_times": {"relaxation_and_ground_state": ["The learned potential PET-MAD, first guess at the structure, which DFT may not use (18 atoms): 11 s on 4 vCPUs (AMD EPYC).", "Our DFT code, r²SCAN+rVV10 single point, 2 runs (18 atoms): 12 s (8 k-points) and 36 s (16 k-points, spin-polarised) on 4 vCPUs.", "Our DFT code, r²SCAN+rVV10 relaxation, 2 runs (18 atoms): 10 s (64 k-points, 2 steps) and 15 s (32 k-points, 6 steps) on 16 vCPUs.", "Our DFT code, r²SCAN+rVV10 single point with band energies (18 atoms, 16 k-points, bands at 15 k-points): 18 s on 16 vCPUs (Intel Xeon).", "Our DFT code, r²SCAN+rVV10 single point with band energies (18 atoms, 16 k-points, bands at 7 k-points): 14 s on 4 vCPUs (AMD EPYC).", "Our DFT code, r²SCAN+rVV10+SOC single point with band energies (18 atoms, 8 k-points, bands at 10 k-points): 17 s on 16 vCPUs (Intel Xeon).", "Together these used 21 vCPU-minutes."]}}